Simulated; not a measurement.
{"formula": "CaPd2Zn2", "space_group": "I4/mmm", "property": "plasma frequency and Fermi velocity", "method": {"name": "r²SCAN", "program": "The DFT code and BoltzTraP2 26.3.1", "known_error": "In our tests on 28 metals, its plasma frequencies missed the measured ones by 13% in the median and were mostly too high, most of all in the magnets Fe and FeSn, at 1.7 and 2.6 times the measured."}, "notes": ["BoltzTraP2 interpolated the bands from 525 irreducible k-points. The sums over the Fermi surface are at 300 K, without spin–orbit coupling. The plasma frequency is Drude's, unscreened. All electrons are taken to have one mean free path λ, which isn't calculated. Correlations that make electrons heavier are left out."], "structure": {"cell": {"a": 4.071, "c": 11.252}, "sites": [["Ca", "2a", 0, 0, 0], ["Pd", "4e", 0, 0, 0.3831], ["Zn", "4d", 0, 0.5, 0.25]], "relaxed_in": "r²SCAN", "starting_structure": "a calculated one from the Open Quantum Materials Database"}, "values": {"plasma_frequency_eV": 5.28, "rms_fermi_velocity_1e5_m_per_s": 7.96, "resistivity_times_mean_free_path_1e-16_ohm_m2": 15.0, "lowest_plasma_frequency_eV": 4.39, "highest_plasma_frequency_eV": 5.68, "resistivity_times_mean_free_path_along_best_axis_1e-16_ohm_m2": 13.4, "resistivity_times_mean_free_path_along_worst_axis_1e-16_ohm_m2": 19.7}, "ground_state": {"method": "r²SCAN", "program": "dft", "energy_above_hull_meV_per_atom": 76, "magnetic_order": "none"}, "notes_on_the_results": {"notes": ["The plasma frequency is 5.68 eV in the ab plane and 4.39 along c, with a root mean square of 5.28. On their own k-mesh, these sums have 0.31 states per eV and atom at the Fermi level.", "The resistivity times λ is 13.4 × 10⁻¹⁶ Ω m² in the ab plane and 19.7 along c, with a harmonic mean of 15.0."]}, "run_times": {"this_property": ["r²SCAN single point with band energies, 4 runs (5 atoms, 512 k-points): from 19 s (bands at 87 k-points) to 31 s (bands at 320 k-points) on 4 vCPUs (Intel Xeon), summing to 1.8 min.", "r²SCAN single point with band energies (5 atoms, 512 k-points, bands at 525 k-points): 9 s on 16 vCPUs (Intel Xeon).", "BoltzTraP2, band interpolation and Boltzmann transport, 3 runs (5 atoms, 4 bands): from 9 s (87 irreducible k-points) to 10 s (525 irreducible k-points) on 4 vCPUs (AMD EPYC), summing to 28 s.", "Together these used 11 vCPU-minutes."]}}